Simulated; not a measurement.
{"formula": "CsNaPaCl6", "space_group": "P-31c", "property": "magnetic ordering temperature, exchange couplings and magnons", "method": {"name": "r²SCAN+rVV10 fit to collinear orders' energies, with a classical Monte Carlo", "program": "The DFT code and UppASD 6.0.2", "known_error": "Our tests had too few crystals with such spins to give its error."}, "notes": ["These values belong to the calculated collinear order, which may well not be the real one, and another order would have others.", "The couplings are from the energies of collinear orders, with the relaxed crystal held. 9 runs were made, in cells of up to 36 atoms. The k-meshes have 8 to 32 points.", "The remaining notes are on the crystal's structure and ground state.", "Few compounds of Pa have been made, so a missing competing phase is likelier than usual.", "A partly filled 5f shell has several states in r²SCAN, and a calculation can end in one that is up to 0.1 eV per atom above the lowest, with another gap and another ranking of the magnetic orders.", "r²SCAN puts the filled 5f levels of protactinium too high and the empty ones too low, so the real gap may be much wider than r²SCAN's, as it was by 1.5 to 2 eV in our tests of three dioxides.", "With spin–orbit coupling a gap in r²SCAN+rVV10 is usually too narrow, so it needn't be nearer the real one than the gap without.", "r²SCAN+rVV10 can choose the wrong magnetic order, or give one to a crystal that really has none."], "caution": "Some of these results are doubtful; see the notes after them.", "values": {"curie_temperature_K": null}, "structure": {"cell": {"a": 7.071, "c": 15.026}, "sites": [["Cs", "2b", 0, 0, 0], ["Na", "2c", "1/3", "2/3", 0.25], ["Pa", "2d", "2/3", "1/3", 0.25], ["Cl", "12i", 0.0129, 0.3764, 0.648]], "relaxed_in": "r²SCAN+rVV10", "starting_structure": "a calculated one from the Alexandria database"}, "ground_state": {"method": "r²SCAN+rVV10", "program": "dft", "energy_above_hull_meV_per_atom": 40, "magnetic_order": "ferromagnetic", "kind_of_order_is_decided_in_this_method": false}, "notes_on_the_results": {"notes": ["Because of the f moments of Pa, none of the figures below is given as a value.", "They are fitted to E = −Σ J e·e over pairs of unit vectors, so a positive J favours parallel spins. There are 2 couplings, out to 8.6 Å, which take in those of longer bonds. The fit misses the energies by 0.00 meV per spin, where those energies span 0.03 meV per spin. The spins are Pa 1.0 μB, by the orders' net moments. Spin–orbit coupling is left out, and the functional describes the f moments of Pa badly, so what follows may be far from the truth.", "No coupling reaches 0.01 meV, so its spins are as good as free, and there are no values.", "The remaining notes are on the crystal's structure and ground state.", "The ground state's moments on protactinium are the spins alone, without the orbital moments that spin–orbit coupling brings. The real moments on protactinium, and their order, may be quite different, or they may vanish.", "The magnetic order is undecided, since the lowest states are too close to rank with confidence. The spins lie 7.1 Å or more apart and hardly couple, so they would be paramagnetic at all but the lowest temperatures."]}, "run_times": {"this_property": ["r²SCAN+rVV10 single point, 9 runs (spin-polarised): from 12 s (18 atoms, 32 k-points) to 80 s (36 atoms, 8 k-points) on 16 vCPUs (Intel Xeon), summing to 5.0 min."]}}